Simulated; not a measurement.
{"formula": "ScAl7N8", "space_group": "Cm", "property": "orbital make-up of the electronic states", "method": {"name": "r²SCAN, with Löwdin's projections of the states", "program": "our DFT code", "known_error": "In our tests on 61 crystals, our DFT code and VASP agreed within 0.05 eV on a centre and 1 point on a share nine times in ten, but another choice of orbitals often changes a share by 10 to 60% of itself, and typically moves a centre by 0.1 eV, or by 0.3 for an early metal's d and 0.7 for a metal's p."}, "notes": ["Our DFT code projects the states on free atoms' orbitals, made orthogonal by Löwdin's method, and our own script averages over energy, so counts and shares are approximate.", "A shell's centre is the mean energy of the middle 80% of its filled states, over all its element's atoms, and its marks are the means around their 10% and 90% points. Its count includes its share of the bonds, so a formally empty shell has one too.", "What a shell has below the lowest energy that is counted, as in the 2s bands of N, O and F, is left out, so its count can be short.", "Energies are from the valence-band top, and states are counted down to −12 eV. A shell may have gaps between its marks, so its centre is a mean and needn't be a level. Weight in a distant band can pull a mark far out, and the centre too.", "The shares of the highest filled and the lowest empty state are means over any states that are degenerate with them. Those within 0.3 eV can differ, since a flatter band nearby can outweigh that state.", "The d shell of Sc is wide enough to take in part of the neighbours' states, so its weight in the filled states can be too high.", "The remaining notes are on the crystal's structure and ground state.", "The gap in r²SCAN is typically 20 to 30% too narrow, by our tests."], "caution": "Some of these results are doubtful; see the notes after them.", "values": {"filled_shells": {"Sc 3d": {"electrons_per_atom": 1.4, "centre_eV": -1.81, "lower_mark_eV": -4.6, "upper_mark_eV": -0.2}, "Al 3p": {"electrons_per_atom": 0.8, "centre_eV": -2.8, "lower_mark_eV": -4.9, "upper_mark_eV": -0.9}, "N 2p": {"electrons_per_atom": 4.6, "centre_eV": -2.03, "lower_mark_eV": -4.6, "upper_mark_eV": -0.4}}, "shares_within_0.3_eV_of_the_valence_band_top_percent": {"N 2p": 87, "Sc 3d": 7, "Al 3p": 2, "the rest": 4}, "shares_within_0.3_eV_of_the_conduction_band_bottom_percent": {"Sc 3d": 12, "Al 3p": 11, "N 2p": 3, "the rest": 74}, "shares_of_the_highest_filled_state_percent": {"N 2p": 92, "Sc 3d": 4, "Al 3p": 1, "the rest": 3}, "shares_of_the_lowest_empty_state_percent": {"Al 3p": 2, "the rest": 97}}, "structure": {"cell": {"a": 10.037, "b": 6.321, "c": 7.426, "beta": 132.42}, "sites": [["Sc", "2a", 0, 0, 0], ["Al", "2a", 0.0914, 0, 0.6677], ["Al", "2a", 0.5068, 0, 0.0055], ["Al", "2a", 0.5827, 0, 0.6645], ["Al", "4b", 0.2544, 0.253, 0.5017], ["Al", "4b", 0.3413, 0.2476, 0.1728], ["N", "2a", 0.2063, 0, 1.0004], ["N", "2a", 0.2828, 0, 0.6683], ["N", "2a", 0.7004, 0, 0.0034], ["N", "2a", 0.762, 0, 0.6476], ["N", "4b", 0.0329, 0.2643, 0.1804], ["N", "4b", 0.4455, 0.2523, 0.5033]], "relaxed_in": "r²SCAN", "starting_structure": "an ordered model of a disordered alloy, made by putting other elements into a structure from the Materials Project or the Crystallography Open Database and relaxing it with the learned potential PET-OMat"}, "ground_state": {"method": "r²SCAN", "program": "our DFT code", "energy_above_hull_meV_per_atom": 84, "magnetic_order": "none"}, "notes_on_the_results": {"notes": ["The rest of the states lies in shells that aren't named, such as most elements' outer s, or in no orbital, as between the atoms. At the conduction-band bottom it is so large that the named shells are a poor description. Most metals' empty p shells aren't projected on, so their neighbours' counts and shares take in part of that weight."]}, "run_times": {"this_property": ["Our DFT code, r²SCAN single point with density of states (16 atoms, 5×5×5 k-mesh, 12×12×12 k-mesh for the density of states): 26 s on 16 vCPUs (AMD EPYC)."]}}